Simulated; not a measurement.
{"formula": "CsSiB3O7", "space_group": "Pna2_1", "property": "relaxed structure and formation energy", "method": {"name": "r²SCAN", "program": "dft", "known_error": "On oxides and halides in our tests, it missed measured formation enthalpies by 0.07 eV per atom and volumes by 1% on average. Its competing phases and elements may have used any of our builds. Put on one zero, their energies agreed within 0.13 meV per atom in nine of ten, but about one magnetic run in fifty ended in another state."}, "notes": ["A learned potential took the relaxation's first steps, and DFT finished it. No distortion of lower symmetry was looked for, except any that an order of spins or orbitals brings, so the crystal may be unstable against one.", "The hull is built from a list of measured and predicted phases of these elements, in the same method. Most of those were relaxed by a learned potential and then loosely by DFT, which in a few left the potential's cell as it was.", "A label such as B1 counts that element's sites, in the structure's order.", "The formation energy is relative to bcc Cs, diamond Si, α-rhombohedral B and O₂ molecules.", "Our list of phases has no other structure of this formula, so none was compared.", "The gap in r²SCAN is typically 20 to 30% too narrow, by our tests."], "values": {"formation_energy_eV_per_atom": -2.71, "energy_above_hull_meV_per_atom": 0, "cohesive_energy_eV_per_atom": 6.36, "band_gap_eV": 6.22, "gap_is_direct": true, "least_direct_gap_eV": 6.22, "density_g_per_cm3": 3.13, "volume_Å3_per_atom": 13.52, "magnetic_order": "none", "dimensions_of_bonding": 3, "is_polar": true, "nearest_neighbours_Å": {"B–O": 1.34, "Si–O": 1.61, "Cs–O": 3.02}, "neighbours": {"Cs": "12 O at 3.02 to 3.83 Å [2 more O at 4.12 to 4.17 Å]", "Si": "4 O (2 at 1.61 and 2 at 1.64 Å) [SiO₄ tetrahedron, angles 105 to 112°]", "B1": "4 O (2 at 1.46, 1 at 1.47 and 1 at 1.50 Å)", "B2 and B3": "3 O at 1.34 to 1.40 Å", "O1 and O2": "2 B at 1.34 to 1.50 Å (123 to 124° apart) and 1 Cs at 3.02 to 3.14 Å", "O3 and O5": "1 B at 1.37 to 1.46 Å, 1 Si at 1.61 to 1.64 Å (B–O–Si 127 to 132°) and 2 Cs (1 at 3.14 to 3.23 and 1 at 3.60 to 3.63 Å)", "O4": "1 B at 1.46 Å, 1 Si at 1.61 Å (B–O–Si 128°) and 1 Cs at 3.36 Å", "O6": "2 B at 1.39 and 1.40 Å (119° apart) and 2 Cs at 3.20 and 3.45 Å", "O7": "1 B at 1.37 Å, 1 Si at 1.64 Å (B–O–Si 143°) and 3 Cs (1 at 3.37, 1 at 3.76 and 1 at 3.83 Å)"}, "shortest_distances_of_other_pairs_Å": {"Cs–B": 3.4, "Cs–Si": 3.79}, "lowest_mixture_of_other_formulas": [{"formula": "CsB5O8", "space_group": "Pbca", "share_of_atoms": 0.583, "formation_energy_eV_per_atom": -2.592, "structure_is_from": "the Materials Project"}, {"formula": "CsSi2BO6", "space_group": "I4_1/acd", "share_of_atoms": 0.417, "formation_energy_eV_per_atom": -2.857, "structure_is_from": "the Materials Project"}], "energy_above_that_mixture_meV_per_atom": -8}, "measured": ["The calculation began from the structure of COD 4003352 (doi:10.1021/acs.chemmater.8b00545).", "Measured: volume 13.35 Å³/atom (293 K, diffraction)."], "structure": {"cell": {"a": 9.286, "b": 10.051, "c": 6.953}, "sites": [["Cs", "4a", 0.0094, 0.181, 0], ["Si", "4a", 0.2347, 0.3874, 0.4859], ["B", "4a", 0.0423, 0.7084, 0.9571], ["B", "4a", 0.1608, 0.5527, 0.1867], ["B", "4a", 0.178, 0.5068, 0.8496], ["O", "4a", 0.0811, 0.6615, 0.151], ["O", "4a", 0.0953, 0.6127, 0.8083], ["O", "4a", 0.1073, 0.8385, 0.9222], ["O", "4a", 0.1133, 0.2777, 0.441], ["O", "4a", 0.2009, 0.5272, 0.3727], ["O", "4a", 0.2073, 0.47, 0.0395], ["O", "4a", 0.2407, 0.4266, 0.7144]], "relaxed_in": "r²SCAN", "before_relaxation": {"source": "a measured one from the Crystallography Open Database", "space_group": "Pna2_1", "cell": {"a": 9.217, "b": 10.027, "c": 6.935}, "sites": [["Cs", "4a", 0.0096, 0.1819, 0], ["Si", "4a", 0.2361, 0.3895, 0.4839], ["B", "4a", 0.039, 0.7071, 0.9601], ["B", "4a", 0.1594, 0.5516, 0.1868], ["B", "4a", 0.1808, 0.5085, 0.8482], ["O", "4a", 0.0789, 0.6587, 0.1503], ["O", "4a", 0.0936, 0.6069, 0.8065], ["O", "4a", 0.1049, 0.8425, 0.9223], ["O", "4a", 0.116, 0.2778, 0.4445], ["O", "4a", 0.2039, 0.5263, 0.3715], ["O", "4a", 0.2056, 0.4692, 0.0389], ["O", "4a", 0.2439, 0.428, 0.7128]]}}, "notes_on_the_results": {"notes": ["Through its 4 O, Si shares corners with 4 B. Through its 4 O, B1 shares corners with 2 Si and 2 B (B–O–B 123 to 124°). Through their 3 O, B2 and B3 each share corners with 1 Si and 2 B (B–O–B 119 to 124°). That count leaves out Cs.", "The relaxed crystal is itself among the listed phases, and the Materials Project or the COD lists a sample in its space group.", "No moments survive from a start with parallel spins.", "The band gap is direct, at Γ."]}, "run_times": {"relaxation_and_ground_state": ["The learned potential PET-MAD, first guess at the structure, which DFT may not use (48 atoms): 21 s on 4 vCPUs (AMD EPYC).", "r²SCAN single point, 2 runs (48 atoms): 17 s (16 k-points, spin-polarised) and 25 s (72 k-points) on 16 vCPUs (AMD EPYC).", "r²SCAN relaxation (48 atoms, 16 k-points, 6 steps): 22 s on 16 vCPUs (AMD EPYC).", "r²SCAN single point with band energies, 2 runs (48 atoms, 16 k-points): 13 s (bands at 4 k-points) and 28 s (bands at 40 k-points) on 16 vCPUs (AMD EPYC).", "Together these used 29 vCPU-minutes."]}}